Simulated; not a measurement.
{"formula": "BaSrMgSbP", "space_group": "Cmc2_1", "property": "Mössbauer parameters", "of": {"nucleus": "121Sb"}, "method": {"name": "r²SCAN+rVV10", "program": "dft", "known_error": "In our tests its isomer shifts missed 16 measured ones by 0.5 mm/s on average, and its quadrupole couplings missed 83 measured ones of various elements, three of them Sb's, by 10% in the median."}, "notes": ["The parameters are for atoms at rest. Velocities are for the γ ray of 37.13 keV. The coupling is eQVzz, for the ground level's tabulated quadrupole moment Q of −543 mb (Stone, IAEA, INDC(NDS)-0833, 2021).", "The isomer shift is against InSb, from the density at the nucleus by a straight line that is fitted to the measured shifts of 16 sites. In our tests that line put InSb itself at +0.47 mm/s, and not at zero. How well it ranks similar crystals hasn't been tested.", "Spin–orbit coupling is left out, which can move the gradients at and beside Sb. In our tests it moved some heavy elements' by next to nothing, and Bi's in Bi₂Se₃ by over half.", "The remaining notes are on the crystal's structure and ground state.", "Without spin–orbit coupling, a narrow gap in r²SCAN+rVV10 of a compound of Sb, Te, Hg or Tl can be too wide as well as too narrow."], "structure": {"cell": {"a": 4.579, "b": 17.342, "c": 8.055}, "sites": [["Ba", "4a", 0, 0.2185, 0], ["Sr", "4a", 0, 0.0365, 0.3668], ["Mg", "4a", 0, 0.4062, 0.2059], ["Sb", "4a", 0, 0.4329, 0.572], ["P", "4a", 0, 0.1592, 0.6277]], "relaxed_in": "r²SCAN+rVV10", "starting_structure": "a calculated one from the Open Quantum Materials Database"}, "values": {"sites": {"Sb": {"isomer_shift_mm_per_s": 1.46, "quadrupole_coupling_mm_per_s": 6.07, "Vzz_1e21_V_per_m2": -13.8, "asymmetry": 0.43, "Vzz_axis": "along a"}}}, "ground_state": {"method": "r²SCAN+rVV10", "program": "dft", "energy_above_hull_meV_per_atom": 19, "magnetic_order": "none"}, "notes_on_the_results": {"notes": ["By Löwdin's projections, Sb's valence shell holds 1.52 s and 4.23 p electrons, of which the p orbital along the axis of Vzz holds 1.43 electrons, and the two across it 1.40 each on average. These counts move charge from anions to cations, so they compare only between sites with like neighbours, and to about 0.03 electron. In our tests an imbalance of under 0.2 electron followed the gradient poorly. In a few test crystals an s electron was worth about −19 mm/s of shift, and a p electron +1."]}, "run_times": {"this_property": ["r²SCAN+rVV10 single point with electric field gradients (10 atoms, 144 k-points): 35 s on 4 vCPUs (AMD EPYC).", "r²SCAN+rVV10 single point (10 atoms, 144 k-points): 35 s on 4 vCPUs (AMD EPYC).", "Together these used 4.7 vCPU-minutes."]}}